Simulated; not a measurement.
{"formula": "TlBaTeBr", "space_group": "R-3m", "property": "refractive index and optical absorption", "method": {"name": "r²SCAN+rVV10 by independent particles, moved to HSE06's gap, without excitons, local fields, phonons or spin–orbit coupling", "program": "dft", "known_error": "In our tests on 54 crystals with direct gaps over 1.2 eV, it missed the refractive index measured below the gap by 3% on average, while Abbe numbers were about a quarter too high, and absorption near the edge was often only half the measured."}, "notes": ["If p, d or f levels of Tl and Te form a band edge, spin–orbit coupling mixes them, which can brighten a weak or forbidden transition, though not one that parity forbids.", "The onsets share the error of HSE06's gap. In our tests on ten halides of Tl or Pb, HSE06 without spin–orbit coupling missed the measured gap by 0.3 eV on average, either way.", "In our tests on five halides of Tl or Pb, HSE06's gap with the coupling was 0.4 to 1.0 eV narrower than the measured one.", "Coordinates of k are in the reciprocal axes of the conventional cell.", "The remaining notes are on the crystal's structure and ground state.", "Without spin–orbit coupling, the gap in r²SCAN+rVV10 of a halide of Tl or Pb is typically about 10% too narrow.", "With spin–orbit coupling a gap in r²SCAN+rVV10 is usually too narrow, so it needn't be nearer the real one than the gap without."], "caution": "Some of these results are doubtful; see the notes after them.", "values": {"refractive_index_at_long_wavelengths": 2.43, "electronic_permittivity": 5.89, "refractive_index_at_589_nm": 2.71, "refractive_index_at_589_nm_by_polarisation": {"across c": 2.72, "along c": 2.69}, "birefringence_at_long_wavelengths": 0.044, "birefringence_at_589_nm": 0.024, "abbe_number": null, "onset_of_direct_absorption_at_1_per_μm_eV": 2.46, "onset_above_band_gap_eV": 0.11, "onset_of_direct_absorption_at_10_per_μm_eV": 2.93, "direct_absorption_at_589_nm_per_μm": 0, "efficiency_of_an_ideal_solar_cell_0.5_μm_thick_by_direct_absorption_percent": 12.7}, "structure": {"cell": {"a": 5.032, "c": 43.549}, "sites": [["Tl", "6c", 0, 0, 0.1944], ["Ba", "6c", 0, 0, 0.3893], ["Te", "6c", 0, 0, 0.1017], ["Br", "6c", 0, 0, 0.3081]], "relaxed_in": "r²SCAN+rVV10", "starting_structure": "a calculated one from the Alexandria database"}, "ground_state": {"method": "r²SCAN+rVV10", "program": "dft", "energy_above_hull_meV_per_atom": 70, "magnetic_order": "none"}, "notes_on_the_results": {"notes": ["Every transition is moved up by 0.30 eV, which makes the least direct gap 2.38 eV, as in HSE06. The band gap in HSE06 is 2.35 eV, and without phonons nothing is absorbed between the two.", "The transition across r²SCAN+rVV10's least direct gap, at the zone-boundary point k = (0, 0, 1.5), is forbidden or nearly so: its Kane energy 2|p|²/m is under 0.01 eV. The first transition at that point whose mean Kane energy is 1 eV or more lies 0.55 eV higher.", "The polarisations' onsets lie close together: their spread, from where one reaches 1 per μm to where all do, is 0.07 eV.", "Up to 9 eV, the mean ε₂, smoothed by 0.1 eV, has peaks of 13 at 4.1 eV and 3.9 at 7.7 eV.", "The mean index rises by 0.3801 from 656 to 486 nm, for an Abbe number of 4.5, which doesn't count, since the crystal absorbs at or near those wavelengths.", "Sunlight (AM1.5G) offers 8.2 mA/cm² above the band gap of 2.35 eV, of which a film 500 nm thick on a mirror, with no reflection at its front, absorbs 6.8. With only the radiative loss of a perfect absorber with that gap, a film's efficiency would be 12.7%.", "Spin–orbit coupling, which is left out, narrows the least direct gap by 0.37 eV, and may move the onsets by as much. The absorption at 589 nm could then be much stronger. A solar cell's efficiency could be far from this one."]}, "run_times": {"this_property": ["HSE06 single point with band energies (8 atoms, 49 k-points, bands at 5 k-points): 44 s on 16 vCPUs (Intel Xeon).", "r²SCAN+rVV10 single point with independent-particle optics (8 atoms, 64 k-points, 110 bands, k·p interpolation between the k-points): 47 s on 4 vCPUs (Intel Xeon).", "r²SCAN+rVV10 single point with independent-particle optics (8 atoms, 64 k-points, 1 k-point for the optics, 28 empty bands): 40 s on 4 vCPUs (Intel Xeon).", "Together these used 18 vCPU-minutes."]}}